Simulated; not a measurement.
{"formula": "Ca2CeThN4", "space_group": "P2/m", "property": "electric field gradients and quadrupole couplings", "method": {"name": "r²SCAN", "program": "dft", "known_error": "In our tests on 74 crystals, 83 quadrupole couplings of various elements lay typically 10% from the measured ones, and within 25% four times in five, though small ones can be far off."}, "notes": ["The gradients are for atoms at rest. Vzz is the tensor's principal value of largest size. A coupling is the size of eQVzz/h, for the isotope's tabulated quadrupole moment Q (Stone, IAEA, INDC(NDS)-0833, 2021). A site's number counts its element's sites in the structure's order.", "Spin–orbit coupling is left out, which can move the gradients at and beside Ce and Th. In our tests it moved some heavy elements' by next to nothing, and Bi's in Bi₂Se₃ by over half.", "We haven't compared a gradient at Th with measurement, so the known error doesn't cover it.", "The remaining notes are on the crystal's structure and ground state.", "The gap in r²SCAN is typically 20 to 30% too narrow, by our tests.", "With spin–orbit coupling a gap in r²SCAN is usually too narrow, so it needn't be nearer the real one than the gap without."], "caution": "Some of these results are doubtful; see the notes after them.", "structure": {"cell": {"a": 6.116, "b": 3.617, "c": 6.26, "beta": 109.93}, "sites": [["Ca", "1a", 0, 0, 0], ["Ca", "1f", 0, 0.5, 0.5], ["Ce", "1e", 0.5, 0.5, 0], ["Th", "1g", 0.5, 0, 0.5], ["N", "2m", 0.2773, 0, 0.7627], ["N", "2n", 0.2756, 0.5, 0.2546]], "relaxed_in": "r²SCAN", "starting_structure": "a calculated one from the Alexandria database"}, "values": {"sites": {"Ca1": {"Vzz_1e21_V_per_m2": -0.97, "asymmetry": 0.31, "isotope": "43Ca", "quadrupole_coupling_size_MHz": 0.959, "highest_NQR_line_MHz": 0.204}, "Ca2": {"Vzz_1e21_V_per_m2": -0.74, "asymmetry": 0.31, "isotope": "43Ca", "quadrupole_coupling_size_MHz": 0.727, "highest_NQR_line_MHz": 0.154}, "Ce": {"Vzz_1e21_V_per_m2": 12.4, "asymmetry": 0.1}, "Th": {"Vzz_1e21_V_per_m2": 32.4, "asymmetry": 0.16, "isotope": "229Th", "quadrupole_coupling_size_MHz": 2436, "highest_NQR_line_MHz": 727}, "N1": {"Vzz_1e21_V_per_m2": -1.04, "asymmetry": 0.98, "isotope": "14N", "quadrupole_coupling_size_MHz": 0.513, "highest_NQR_line_MHz": 0.51}, "N2": {"Vzz_1e21_V_per_m2": 1.24, "asymmetry": 0.49, "Vzz_axis": "along a", "isotope": "14N", "quadrupole_coupling_size_MHz": 0.612, "highest_NQR_line_MHz": 0.534}}}, "ground_state": {"method": "r²SCAN", "program": "dft", "energy_above_hull_meV_per_atom": 12, "magnetic_order": "none"}, "notes_on_the_results": {"notes": ["By Löwdin's projections, N1's p orbital along the axis of Vzz holds 1.41 electrons, and the two across it 1.38 each on average; N2's p orbital along the axis of Vzz holds 1.37 electrons, and the two across it 1.41 each on average. These counts move charge from anions to cations, so they compare only between sites with like neighbours, and to about 0.03 electron. In our tests an imbalance of under 0.2 electron followed the gradient poorly.", "Where the asymmetry is near 1, Vzz's sign and axis say little."]}, "run_times": {"this_property": ["r²SCAN single point with electric field gradients (8 atoms, 300 k-points): 51 s on 4 vCPUs (Intel Xeon).", "r²SCAN single point (8 atoms, 300 k-points): 57 s on 4 vCPUs (Intel Xeon).", "Together these used 7.2 vCPU-minutes."]}}